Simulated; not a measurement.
{"formula": "Y6CoAs2", "space_group": "Imm2", "property": "Bader charges", "method": {"name": "r²SCAN, with Bader's analysis of the density", "program": "our DFT code", "known_error": "In our tests on over 100 crystals, our DFT code's and VASP's mean charges of an element differed by 0.01 e in the median, and by about 0.3 e at most, in perchlorates, where our DFT code's match a calculation with all the electrons."}, "notes": ["Sites are numbered by element in the order of the structure's list, and are given only where an element's atoms differ by 0.05 e or more.", "A Bader charge is not an oxidation state: in a salt it's usually smaller, and in an alloy it also counts how the atoms share the space.", "Our own script averages the atoms' charges, and gives any maximum of the density on a bond between two like atoms of a non-metal or metalloid to those atoms.", "The remaining notes are on the crystal's structure and ground state.", "r²SCAN puts the magnetic metals Cr, Fe and Co too low in energy beside many of their compounds, so one that has been made can seem unstable, most of all where that element is among its competing phases.", "r²SCAN can give a metal moments that are too large, or that the real one lacks, and can choose the wrong order."], "caution": "Some of these results are doubtful; see the notes after them.", "values": {"mean_charges_e": null}, "structure": {"cell": {"a": 8.134, "b": 13.775, "c": 7.959}, "sites": [["Y", "2a", 0, 0, 0], ["Y", "2b", 0, 0.5, 0.4699], ["Y", "4c", 0.2354, 0, 0.6431], ["Y", "4d", 0, 0.2062, 0.5925], ["Y", "4d", 0, 0.294, 0.1106], ["Y", "8e", 0.2334, 0.3786, 0.7757], ["Co", "2a", 0, 0, 0.3754], ["Co", "2b", 0, 0.5, 0.9371], ["As", "8e", 0.2479, 0.1672, 0.8968]], "relaxed_in": "r²SCAN", "starting_structure": "a calculated one from the Alexandria database"}, "ground_state": {"method": "r²SCAN", "program": "our DFT code", "energy_above_hull_meV_per_atom": 87, "magnetic_order": "ferrimagnetic"}, "notes_on_the_results": {"notes": ["A run for this analysis departs from the ground state's: a moment differs by 0.81 μB. So one of the two isn't converged, or they are in different states. For that reason its figures, which follow, don't count as the crystal's values.", "Bader charges, in e, as each element's mean: Y +1.20, Co −2.91 and As −2.14.", "Where an element's atoms differ, their charges by site are: Y1 +1.30, Y2 +1.20, Y3 +1.14, Y4 +1.19, Y5 +1.37 and Y6 +1.12.", "The atoms' regions have mean volumes, in Å³, of: Y 19.8, Co 34.2 and As 34.9.", "The remaining notes are on the crystal's structure and ground state.", "The crystal's relaxation began in space group P-62m with 9 atoms in the primitive cell, and didn't keep that symmetry.", "Against the structure on which the magnetic orders were first compared, the lowest one's relaxation shifts atoms by up to 0.31 Å."]}, "run_times": {"this_property": ["Our DFT code, r²SCAN single point with Bader charges (18 atoms, 200 k-points, spin-polarised): 16 min on 16 vCPUs (Intel Xeon)."]}}